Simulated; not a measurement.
{"formula": "HfReSi", "space_group": "P-62m", "property": "Bader charges", "method": {"name": "r²SCAN, with Bader's analysis of the density", "program": "our DFT code", "known_error": "In our tests on over 100 crystals, our DFT code's and VASP's mean charges of an element differed by 0.01 e in the median, and by about 0.3 e at most, in perchlorates, where our DFT code's match a calculation with all the electrons."}, "notes": ["Sites are numbered by element in the order of the structure's list, and are given only where an element's atoms differ by 0.05 e or more.", "A Bader charge is not an oxidation state: in a salt it's usually smaller, and in an alloy it also counts how the atoms share the space.", "Our own script averages the atoms' charges, and gives any maximum of the density on a bond between two like atoms of a non-metal or metalloid to those atoms.", "Electrons between the atoms, as in an electride, count as an atom's unless the density has a maximum there.", "The values leave out spin–orbit coupling."], "values": {"mean_charges_e": {"Hf": 1.65, "Re": -0.98, "Si": -0.67}, "charges_of_unlike_sites_e": {"Si1": 0.06, "Si2": -1.04}, "mean_basin_volumes_Å3": {"Hf": 12.4, "Re": 19.7, "Si": 14.9}}, "structure": {"cell": {"a": 6.936, "c": 3.382}, "sites": [["Hf", "3f", 0.4027, 0, 0], ["Re", "3g", 0.7445, 0, 0.5], ["Si", "1a", 0, 0, 0], ["Si", "2d", "1/3", "2/3", 0.5]], "relaxed_in": "r²SCAN", "starting_structure": "a calculated one from the Materials Project"}, "ground_state": {"method": "r²SCAN", "program": "our DFT code", "energy_above_hull_meV_per_atom": 0, "magnetic_order": "none"}, "run_times": {"this_property": ["Our DFT code, r²SCAN single point with Bader charges (9 atoms, 735 k-points): 39 s on 4 vCPUs (AMD EPYC)."]}}